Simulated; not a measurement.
{"formula": "Sr2NiH4", "space_group": "Pmmn", "property": "orbital make-up of the electronic states", "method": {"name": "r²SCAN, with Löwdin's projections of the states", "program": "our DFT code", "known_error": "In our tests on 61 crystals, our DFT code and VASP agreed within 0.05 eV on a centre and 1 point on a share nine times in ten, but another choice of orbitals often changes a share by 10 to 60% of itself, and typically moves a centre by 0.1 eV, or by 0.3 for an early metal's d and 0.7 for a metal's p."}, "notes": ["Our DFT code projects the states on free atoms' orbitals, made orthogonal by Löwdin's method, and our own script averages over energy, so counts and shares are approximate.", "A shell's centre is the mean energy of the middle 80% of its filled states, over all its element's atoms, and its marks are the means around their 10% and 90% points. Its count includes its share of the bonds, so a formally empty shell has one too.", "Energies are from the valence-band top, and states are counted down to −12 eV. A shell may have gaps between its marks, so its centre is a mean and needn't be a level. Weight in a distant band can pull a mark far out, and the centre too.", "The shares of the highest filled and the lowest empty state are means over any states that are degenerate with them. Those within 0.3 eV can differ, since a flatter band nearby can outweigh that state.", "The rest of the states lies in shells that aren't named, such as most elements' outer s, or in no orbital, as between the atoms. Most metals' empty p shells aren't projected on, so their neighbours' counts and shares take in part of that weight.", "The empty d shell of Sr is projected on for the shares, and not for the counts.", "The d shell of Sr is wide enough to take in part of the neighbours' states, so its weight in the filled states can be too high."], "caution": "The crystal's structure or ground state is in some doubt; see the notes after the results.", "structure": {"origin_choice": 2, "cell": {"a": 5.236, "b": 7.484, "c": 5.394}, "sites": [["Sr", "4e", 0.25, 0.5031, 0.2358], ["Ni", "2a", 0.25, 0.25, 0.7853], ["H", "4e", 0.25, 0.0505, 0.7012], ["H", "4f", 0.0157, 0.25, 0.9829]], "relaxed_in": "r²SCAN", "starting_structure": "a calculated one from the Alexandria database"}, "values": {"filled_shells": {"Ni 3d": {"electrons_per_atom": 9.1, "centre_eV": -1.25, "lower_mark_eV": -3.5, "upper_mark_eV": -0.3}, "H 1s": {"electrons_per_atom": 1.5, "centre_eV": -4.4, "lower_mark_eV": -6.3, "upper_mark_eV": -1.9}}, "shares_within_0.3_eV_of_the_valence_band_top_percent": {"Ni 3d": 58, "Sr 4d": 19, "H 1s": 15, "the rest": 9}, "shares_within_0.3_eV_of_the_conduction_band_bottom_percent": {"Sr 4d": 67, "Ni 3d": 15, "H 1s": 6, "the rest": 12}, "shares_of_the_highest_filled_state_percent": {"Ni 3d": 60, "H 1s": 26, "Sr 4d": 3, "the rest": 10}, "shares_of_the_lowest_empty_state_percent": {"Sr 4d": 62, "Ni 3d": 18, "H 1s": 4, "the rest": 17}}, "ground_state": {"method": "r²SCAN", "program": "our DFT code", "energy_above_hull_meV_per_atom": 38, "magnetic_order": "none"}, "notes_on_the_results": {"notes": ["The remaining notes are on the crystal's structure and ground state.", "Another structure of this formula, one built by analogy with a form of Mg₂NiH₄, in space group C2/c, lies 6 meV per atom below the crystal.", "At its size, the gap in r²SCAN is typically 20 to 40% too narrow, by our tests, and can be under half the real one."]}, "run_times": {"this_property": ["Our DFT code, r²SCAN single point with density of states, 2 runs (14 atoms, 144 k-points, 968-point k-mesh for the density of states): 24 to 27 s each on 16 vCPUs.", "Of these, the runs added for the analysis of the shells (methods run: r²SCAN) used 6.4 vCPU-minutes.", "Of these, the runs added for the analysis of the band edges (methods run: r²SCAN) used 7.2 vCPU-minutes.", "A calculation may also rest on runs that weren't added for it."]}}